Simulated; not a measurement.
{"formula": "Mg0.938Cr0.062O", "space_group": "Fm-3m", "property": "random alloy", "of": {"alloy": "Mg1-xCrxO", "x": 0.062}, "method": {"name": "r²SCAN on a special quasirandom cell of 64 atoms, at 0 K and without the entropy of mixing; the gap is HSE06's without spin–orbit coupling, from that cell's highest filled level to its lowest empty one", "program": "The DFT code, and icet 4.0 for the arrangement", "known_error": "In our tests on 44 magnetic insulators of 3d metals, HSE06 missed the measured gap, mostly an edge of absorption, by 0.7 eV on average, and was usually too wide."}, "notes": ["The gap is that of one small arrangement, whose outermost levels may lie on a few atoms, so it can differ in a larger cell.", "In our tests two codes' mixing energies differed by up to 1.3 meV per atom, which here would be 0.04 eV in the interaction parameter.", "The cell's spins were started in the antiferromagnetic order that was found for CrO. No other start was tried, so a lower state may exist, and a real alloy's spins may be disordered. The mixing energy is taken from each end member's own lowest state, which for MgO has no moments.", "Without a U, r²SCAN's gap in a compound with moments on an open d shell can be several times too narrow, or missing.", "HSE06 can hold up the moments of an open d shell, and open a false gap in a compound that is really a metal, or make a real gap far too wide.", "r²SCAN can choose the wrong magnetic order for an end member, or give one to a crystal that really has none.", "The cell holds only 2 Cr atoms, so it is a rough stand-in for a random alloy.", "The distances are means over each shared site's 6 nearest atoms.", "The formation energy is relative to hcp Mg, antiferromagnetic bcc Cr and O₂ molecules."], "caution": "Some of these results are doubtful; see the notes after them.", "structure": {"cell": {"a": 4.218}, "sites": [[{"Mg": 0.938, "Cr": 0.062}, "4a", 0, 0, 0], ["O", "4b", 0.5, 0.5, 0.5]], "relaxed_in": "r²SCAN", "starting_structure": "one between the relaxed MgO and CrO, both begun in the structure of MgO, which is a measured one from the Crystallography Open Database"}, "values": {"band_gap_eV": 2.99, "mixing_energy_meV_per_atom": 11.2, "interaction_parameter_eV_per_shared_site": 0.381, "formation_energy_eV_per_atom": -2.879, "net_spin_moment_μB_per_atom": 0.0, "mean_sizes_of_spin_moments_in_atomic_spheres_μB": {"Cr": 3.1}, "density_g_per_cm3": 3.72, "volume_Å3_per_atom": 9.38, "volume_above_vegards_law_percent": 0.4, "mean_nearest_neighbour_distances_Å": {"Mg–O": 2.11, "Cr–O": 2.16}}, "ground_state": {"method": "r²SCAN", "program": "dft", "energy_above_hull_meV_per_atom": 38}, "notes_on_the_results": {"notes": ["By a learned potential, CrO would distort in this structure and gain 130 meV per atom. Its energy and volume leave that out, while the alloy's cell was free to distort, so the mixing energy may be too low, and the departure from Vegard's law may be the distortion's.", "Among measured and predicted phases the hull is of MgO (Fm-3m), MgCr2O4 (Fd-3m) and Cr, and lies 27 meV per atom below the end members in this structure, from which the mixing energy is taken.", "The search for the arrangement kept half of the Cr atoms on the sites of each direction of spin, as a random alloy has them on average.", "The structure is the supercell's average, in MgO's symmetry, and the atoms lie up to 0.16 Å from its sites. A learned potential took the relaxation's first steps, and DFT finished it."]}, "run_times": {"this_property": ["r²SCAN single point, 2 runs (2 atoms): 5 s (8×8×8 k-mesh, spin-polarised) and 6 s (2,000 k-points) on 4 vCPUs (Intel Xeon).", "r²SCAN single point (64 atoms, 180 k-points, spin-polarised): 6.0 min on 16 vCPUs (Intel Xeon).", "r²SCAN relaxation (2 atoms, 8×8×8 k-mesh, 4 steps): 5 s on 4 vCPUs (Intel Xeon).", "r²SCAN relaxation (64 atoms, 72 k-points, spin-polarised, 6 steps): 14 min on 16 vCPUs (Intel Xeon).", "r²SCAN single point with band energies, 2 runs (2 atoms, 8×8×8 k-mesh): 3 s (bands at 2 k-points) and 6 s (bands at 108 k-points) on 4 vCPUs (Intel Xeon).", "r²SCAN single point with band energies, 2 runs (64 atoms, 180 k-points, spin-polarised): 6.2 min (bands at 107 k-points) and 13 min (bands at 60 k-points) on 16 vCPUs (Intel Xeon).", "The learned potential PET-OMat, first guess at the structure, which DFT may not use (2 atoms): 8 s on 4 vCPUs (AMD EPYC).", "r²SCAN single point, 10 runs (spin-polarised): from 4 s (2 atoms, 432 k-points) to 9 s (4 atoms, 512 k-points, light settings) on 4 vCPUs (Intel Xeon), summing to 59 s.", "r²SCAN relaxation, 4 runs (spin-polarised): from 8 s (2 atoms, 12×12×12 k-mesh, 7 steps) to 15 s (2 atoms, 22×22×22 k-mesh, 5 steps) on 4 vCPUs (Intel Xeon), summing to 49 s.", "r²SCAN relaxation (4 atoms, 4,950 k-points, spin-polarised, 5 steps): 10 s on 16 vCPUs (Intel Xeon).", "r²SCAN single point with band energies (4 atoms, 4,950 k-points, bands at 442 k-points, spin-polarised): 4 s on 16 vCPUs (AMD EPYC).", "The learned potential PET-OMat, relaxations of the shaken end members, with the choice of their supercell (64 atoms): 79 s on 4 vCPUs (AMD EPYC).", "icet and the learned potential PET-OMat, search for a special quasirandom structure, and its relaxation to start DFT from, 2 runs (64 atoms): 35 to 36 s each on 4 vCPUs (AMD EPYC).", "HSE06 single point with band energies (64 atoms, 12 k-points, bands at 2 k-points, spin-polarised): 2.2 min on 32 vCPUs (Intel Xeon).", "Together these used 12 vCPU-hours.", "Its runs, timed or not, include those on its pure end members."]}}